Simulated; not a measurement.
{"formula": "Li2MgSi", "space_group": "P-43m", "property": "point defect", "of": {"defect": "B on Si's site"}, "method": {"name": "r²SCAN supercell at one k-point, searched from several starting structures in PBEsol, corrected for its size, and set against HSE06's band edges", "program": "VASP 6.6.1, with our DFT code for the band edges and the permittivity, and pydefect 0.10.1 for the correction", "known_error": "Twenty-four acceptors' levels were 0.26 eV from measured ones on average, and mostly too deep; formation energies were 0.5 eV off for Schottky and Frenkel pairs, nearly all in halides, and a like calculation of neutral oxygen vacancies was 0.8 eV off."}, "notes": ["Charges from +1 to −1 were calculated, in a supercell of 64 atoms whose images lie 11.0 Å apart. There, at one mean-value k-point, away from Γ, VASP relaxed eight defect structures with PBEsol, and then, with r²SCAN, the best at each charge that the defect held. A relaxation stops, often at its first step in the second functional, once it is predicted to gain under 4 meV more in the first or 8 meV in the second, and that gain is counted. One that runs out of steps may have up to 50 meV left. The size correction (after Kumagai and Oba) uses a static permittivity of 25, from our DFT code's perturbation theory with r²SCAN. That functional gives this crystal a direct gap of only 0.46 eV, so the permittivity is a rough one, from a coarse k-mesh that avoids the points of high symmetry.", "Aligned by the mean electrostatic potential, HSE06's valence-band top lies 0.18 eV below r²SCAN's, and its conduction-band bottom 0.04 eV below r²SCAN's, whose gap is 0.36 eV with the supercell's settings. Unless it is said below, a deep level stays put while those edges move, so its depth changes by that edge's shift.", "Only the nearest neighbours are listed, so longer bonds may be left out.", "The remaining notes are on the crystal's structure and ground state.", "A real form can lie above another if it is made at high pressure or temperature. DFT can also misrank two forms, as r²SCAN puts rutile above anatase, and hcp Co above bcc."], "caution": "The crystal's structure or ground state is in some doubt; see the notes after the results.", "structure": {"cell": {"a": 6.348}, "sites": [["Li", "1a", 0, 0, 0], ["Li", "3d", 0.5, 0, 0], ["Li", "4e", 0.227, 0.227, 0.227], ["Mg", "1b", 0.5, 0.5, 0.5], ["Mg", "3c", 0, 0.5, 0.5], ["Si", "4e", 0.7526, 0.7526, 0.7526]], "relaxed_in": "r²SCAN", "starting_structure": "a calculated one from the Materials Project"}, "values": {"host_band_gap_eV": 0.49, "stable_charges": [0, -1], "transition_levels": [{"charges": "0/-1", "above_valence_band_eV": 0.01, "below_conduction_band_eV": 0.49, "kind": "shallow acceptor"}], "formation_energy_with_fermi_level_at_valence_band_top_eV": {"0": 2.06, "-1": 2.07}, "formation_energy_with_fermi_level_in_mid_gap_eV": 1.82, "growth_for_these_energies": {"favours_the_defect": "most", "chemical_potentials_from_elements_at_0_K_eV": {"B": -0.34, "Si": -0.79}, "in_equilibrium_with": ["solid Li₁₄MgSi₄ from the Materials Project", "solid Li₈B₇ from our own calculations", "solid LiMg₂ from the Materials Project"]}}, "ground_state": {"method": "r²SCAN", "program": "our DFT code", "energy_above_hull_meV_per_atom": 7, "magnetic_order": "none"}, "notes_on_the_results": {"notes": ["The level (0/−1) is shallow: no deeper state of its hole was found by a search that began in PBEsol, and a hydrogen-like model with a calculated band mass of 0.27 free-electron masses binds it by under 0.01 eV.", "At a charge of −1, it has 4 Mg at 2.45 to 2.52 Å and 4 Li at 2.50 to 2.71 Å, where Si had 7 Li at 2.72 to 3.02 Å and 4 Mg at 2.76 Å (of which 3 Li are now 3.25 Å away).", "The remaining notes are on the crystal's structure and ground state.", "The crystal lies 7 meV per atom above another structure of this formula, one from our own calculations in space group P6_3mc.", "In r²SCAN, a gap as narrow as this crystal's is often half the real one, or less."]}, "run_times": {"this_property": ["Our DFT code, r²SCAN single point (16 atoms, 54 k-points): 8 s on 4 vCPUs (AMD EPYC).", "Our DFT code, HSE06 single point with band energies (16 atoms, 54 k-points, bands at 2 k-points): 37 s on 16 vCPUs (AMD EPYC).", "Our DFT code, r²SCAN single point with band energies (16 atoms, 5×5×5 k-mesh, bands at 4 k-points): 8 s on 4 vCPUs (AMD EPYC).", "Our DFT code, r²SCAN DFPT permittivity and Born charges with their ground state (16 atoms, 32 k-points): 2.0 min on 4 vCPUs (AMD EPYC).", "Our DFT code, r²SCAN DFPT Γ-point phonons with their ground state (16 atoms, 32 k-points): 2.8 min on 16 vCPUs (AMD EPYC).", "pydefect, finite-size charge corrections, 7 runs: 2 to 3 s each on 4 vCPUs (AMD EPYC), summing to 16 s.", "Its runs, timed or not, include those on the perfect crystal, and any on an element, but not those behind its hull of competing phases."]}}